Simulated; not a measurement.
{"formula": "Na4Al3Cr(P2O7)4", "space_group": "P1", "property": "relaxed structure and formation energy", "method": {"name": "r²SCAN+U (U = 1 eV on Cr)", "program": "dft", "known_error": "On oxides and halides with a U in our tests, it missed measured formation enthalpies by 0.03 eV per atom and volumes by 1% on average. Its competing phases and elements may have used any of our builds. Put on one zero, their energies agreed within 0.13 meV per atom in nine of ten, but about one magnetic run in fifty ended in another state."}, "notes": ["A learned potential took the relaxation's first steps, and DFT finished it. No distortion of lower symmetry was looked for, except any that an order of spins or orbitals brings, so the crystal may be unstable against one.", "The hull is built from a list of measured and predicted phases of these elements, in the same method. Most of those were relaxed by a learned potential and then loosely by DFT, which in a few left the potential's cell as it was.", "The energies of the metals with a U, and of O₂, F₂ and Cl₂, each have a shift that is fitted to measured formation enthalpies.", "A label such as Na1 counts that element's sites, in the structure's order.", "Our list of phases has no other structure of this formula, so none was compared.", "The relaxed crystal is itself among the listed phases, one from the Materials Project.", "In our tests on oxides, the gap in r²SCAN with a U missed measured ones by 0.5 eV on average, and was about as often too wide as too narrow.", "r²SCAN+U can choose the wrong magnetic order, or give one to a crystal that really has none."], "caution": "Some of these results are doubtful; see the notes after them.", "structure": {"cell": {"a": 7.234, "b": 7.714, "c": 9.366, "alpha": 90.1, "beta": 111.73, "gamma": 90.13}, "sites": [["Na", "1a", 0, 0, 0], ["Na", "1a", -0.0009, 0.4487, 0.5014], ["Na", "1a", 0.5816, 0.4989, 0.0923], ["Na", "1a", 0.5809, 0.9523, 0.5935], ["Al", "1a", 0.0311, 0.4658, 0.0487], ["Al", "1a", 0.5498, 0.4849, 0.5436], ["Al", "1a", 0.5507, 0.9652, 0.0441], ["Cr", "1a", 0.0289, 0.9823, 0.5501], ["P", "1a", 0.2142, 0.2335, 0.3412], ["P", "1a", 0.2209, 0.2226, 0.8464], ["P", "1a", 0.3637, 0.721, 0.2494], ["P", "1a", 0.3659, 0.7283, 0.75], ["P", "1a", 0.6143, 0.1839, 0.3402], ["P", "1a", 0.6209, 0.2665, 0.8419], ["P", "1a", 0.9608, 0.6811, 0.753], ["P", "1a", 0.9597, 0.7649, 0.2484], ["O", "1a", 0.0997, 0.1926, 0.6774], ["O", "1a", 0.0949, 0.1161, 0.4017], ["O", "1a", 0.0969, 0.2693, 0.1735], ["O", "1a", 0.11, 0.341, 0.9128], ["O", "1a", 0.1668, 0.6236, 0.7363], ["O", "1a", 0.1675, 0.8283, 0.2382], ["O", "1a", 0.2908, 0.057, 0.9389], ["O", "1a", 0.289, 0.3951, 0.4396], ["O", "1a", 0.2918, 0.5575, 0.1534], ["O", "1a", 0.3012, 0.8928, 0.6547], ["O", "1a", 0.4064, 0.1231, 0.3515], ["O", "1a", 0.4167, 0.3301, 0.8584], ["O", "1a", 0.4747, 0.8407, 0.1832], ["O", "1a", 0.4767, 0.6078, 0.6846], ["O", "1a", 0.4832, 0.685, 0.4173], ["O", "1a", 0.4836, 0.7644, 0.9183], ["O", "1a", 0.601, 0.1701, 0.1753], ["O", "1a", 0.6002, 0.2794, 0.6752], ["O", "1a", 0.6453, 0.3716, 0.3969], ["O", "1a", 0.6482, 0.0789, 0.8979], ["O", "1a", 0.7545, 0.0582, 0.4506], ["O", "1a", 0.769, 0.3897, 0.95], ["O", "1a", 0.814, 0.8902, 0.1413], ["O", "1a", 0.8143, 0.5585, 0.6421], ["O", "1a", 0.9293, 0.8708, 0.7034], ["O", "1a", 0.9308, 0.5781, 0.1905], ["O", "1a", 0.9748, 0.7706, 0.4142], ["O", "1a", 0.9803, 0.6663, 0.9189]], "relaxed_in": "r²SCAN+U (U = 1 eV on Cr)", "before_relaxation": {"source": "a calculated one from the Materials Project", "space_group": "P1", "cell": {"a": 7.29, "b": 7.87, "c": 9.451, "alpha": 90.03, "beta": 111.76, "gamma": 90.13}, "sites": [["Na", "1a", 0, 0, 0], ["Na", "1a", 0.0005, 0.4551, 0.5001], ["Na", "1a", 0.5857, 0.4999, 0.0966], ["Na", "1a", 0.5856, 0.9556, 0.5963], ["Al", "1a", 0.0322, 0.4686, 0.0496], ["Al", "1a", 0.5535, 0.4868, 0.5472], ["Al", "1a", 0.5536, 0.9683, 0.0475], ["Cr", "1a", 0.0328, 0.9837, 0.5512], ["P", "1a", 0.2178, 0.2372, 0.344], ["P", "1a", 0.2199, 0.2241, 0.849], ["P", "1a", 0.3682, 0.7212, 0.2503], ["P", "1a", 0.3712, 0.7317, 0.7522], ["P", "1a", 0.6179, 0.1872, 0.3428], ["P", "1a", 0.6218, 0.2701, 0.8454], ["P", "1a", 0.9642, 0.6824, 0.7541], ["P", "1a", 0.9641, 0.7675, 0.249], ["O", "1a", 0.0987, 0.1919, 0.6808], ["O", "1a", 0.0996, 0.1172, 0.4016], ["O", "1a", 0.1004, 0.2766, 0.1771], ["O", "1a", 0.1075, 0.3427, 0.9129], ["O", "1a", 0.1723, 0.6273, 0.7394], ["O", "1a", 0.1727, 0.8294, 0.2394], ["O", "1a", 0.2914, 0.0619, 0.9444], ["O", "1a", 0.2924, 0.3954, 0.4446], ["O", "1a", 0.2949, 0.5616, 0.1519], ["O", "1a", 0.3068, 0.8928, 0.6548], ["O", "1a", 0.4096, 0.1278, 0.3534], ["O", "1a", 0.4153, 0.3312, 0.8595], ["O", "1a", 0.4811, 0.8416, 0.1871], ["O", "1a", 0.4826, 0.6107, 0.6891], ["O", "1a", 0.4864, 0.6821, 0.4176], ["O", "1a", 0.4879, 0.7711, 0.9199], ["O", "1a", 0.6053, 0.171, 0.1782], ["O", "1a", 0.6054, 0.2851, 0.6799], ["O", "1a", 0.6488, 0.373, 0.3984], ["O", "1a", 0.6498, 0.0841, 0.9005], ["O", "1a", 0.7569, 0.0626, 0.4534], ["O", "1a", 0.7683, 0.3921, 0.955], ["O", "1a", 0.8185, 0.8919, 0.1416], ["O", "1a", 0.8188, 0.5613, 0.6421], ["O", "1a", 0.9316, 0.87, 0.7048], ["O", "1a", 0.9348, 0.5826, 0.1922], ["O", "1a", 0.9776, 0.7736, 0.4142], ["O", "1a", 0.9804, 0.6659, 0.919]]}}, "values": {"formation_energy_eV_per_atom": -2.715, "energy_above_hull_meV_per_atom": 1, "band_gap_eV": 3.83, "gap_is_direct": false, "least_direct_gap_eV": 3.84, "density_g_per_cm3": 3.15, "volume_Å3_per_atom": 11.03, "magnetic_order": "ferromagnetic", "kind_of_order_is_decided_in_this_method": false, "net_moment_μB_per_formula_unit": 3.0, "dimensions_of_bonding": 3, "is_polar": true, "nearest_neighbours_Å": {"P–O": 1.5, "Al–O": 1.85, "Cr–O": 1.93, "Na–O": 2.3}, "neighbours": {"Na1, Na2, Na3 and Na4": "8 O at 2.30 to 2.97 Å [more O from 3.39 Å]", "Al1, Al2 and Al3": "6 O at 1.85 to 1.96 Å [AlO₆ octahedron, angles 85 to 94°]", "Cr": "6 O at 1.93 to 2.02 Å [CrO₆ octahedron, angles 84 to 95°]", "P1, P2, P3, P4, P5, P6, P7 and P8": "4 O at 1.50 to 1.62 Å", "O1, O10 and O21": "1 P at 1.51 to 1.52 Å, 1 Cr at 1.95 to 1.97 Å (P–O–Cr 128 to 146°) and 1 Na at 2.30 to 2.51 Å", "O2 and O27": "1 P at 1.50 to 1.52 Å, 1 Cr at 1.93 to 2.02 Å (P–O–Cr 126 to 158°) and 1 Na at 2.60 to 2.90 Å", "O3, O7, O8, O9, O15, O16, O17, O18, O22 and O23": "1 P at 1.50 to 1.52 Å, 1 Al at 1.87 to 1.96 Å (P–O–Al 129 to 150°) and 1 Na at 2.37 to 2.64 Å", "O4, O13, O14 and O28": "1 P at 1.50 to 1.51 Å, 1 Al at 1.85 to 1.92 Å (P–O–Al 130 to 163°) and 1 Na at 2.67 to 2.97 Å", "O5, O6, O11 and O12": "2 P at 1.60 to 1.62 Å (130 to 133° apart) and 1 Na at 2.44 to 2.52 Å", "O19, O20 and O26": "1 P at 1.53 Å, 1 Al at 1.94 to 1.96 Å (P–O–Al 128 to 129°) and 2 Na (1 at 2.42 to 2.45 and 1 at 2.88 to 2.94 Å)", "O24": "1 P at 1.51 Å, 1 Al at 1.88 Å (P–O–Al 149°) and 1 Na at 2.35 Å", "O25": "1 P at 1.53 Å, 1 Cr at 2.02 Å (P–O–Cr 125°) and 2 Na at 2.43 and 2.81 Å"}, "shortest_distances_of_other_pairs_Å": {"Na–P": 3.03, "Na–Cr": 3.42, "Na–Al": 3.43, "Na–Na": 3.91}, "lowest_mixture_of_other_formulas": [{"formula": "NaAlP2O7", "space_group": "P2_1/c", "share_of_atoms": 0.75, "formation_energy_eV_per_atom": -2.78, "structure_is_from": "the Materials Project"}, {"formula": "NaCrP2O7", "space_group": "P2_1/c", "share_of_atoms": 0.25, "formation_energy_eV_per_atom": -2.527, "structure_is_from": "the Materials Project"}], "energy_above_that_mixture_meV_per_atom": 1}, "notes_on_the_results": {"notes": ["Through its 8 O, Na1 shares edges with 1 Na, 2 Al and 3 P, and corners with 2 Al, 1 Cr and 3 P. Through their 8 O, Na2 and Na4 each share edges with 1 Na, 1 Al, 1 Cr and 3 P, and corners with 2 Al, 1 Cr and 3 P. Through its 8 O, Na3 shares edges with 1 Na, 2 Al and 3 P, and corners with 3 Al and 3 P. Through its 6 O, each Al shares edges with 2 Na, and corners with 3 Na and 6 P. Through its 6 O, Cr shares edges with 2 Na, and corners with 3 Na and 6 P. Through its 4 O, each P shares edges with 1 to 2 Na, and corners with 1 to 2 Na, 2 to 3 Al, 0 to 1 Cr and 1 P (P–O–P 130 to 133°).", "The formation energy is relative to bcc Na, fcc Al, Cr's fitted energy, black P (measured enthalpies usually start from red P or else from white P, which lies higher) and O₂'s fitted energy.", "The magnetic order is undecided, since the lowest states are too close to rank with confidence. The spins lie 7.2 Å or more apart and hardly couple, so they would be paramagnetic at all but the lowest temperatures.", "Occupations of the d shells' natural orbitals, out of 1 for each spin, with U = 1 eV on Cr: Cr, majority 0.98 × 3, 0.27 × 2 and minority 0.22 × 2, 0.09, 0.08, 0.07.", "The band gap is indirect, from the zone-boundary point k = (0.5, 0, 0) to the zone-boundary point k = (−0.5, 0.5, 0.5). Both edges of the gap belong to the majority spin. The least direct gap within one spin lies at the zone-boundary point k = (0, 0.5, −0.5). Here k is in the reciprocal axes of the conventional cell."]}, "run_times": {"relaxation_and_ground_state": ["The learned potential PET-OMat, first guess at the structure, which DFT may not use (44 atoms): 32 s on 4 vCPUs (AMD EPYC).", "r²SCAN+U single point, 14 runs: from 17 s (88 atoms, 12 k-points, spin-polarised, light settings) to 2.3 min (88 atoms, 40 k-points, spin-polarised) on 16 vCPUs, summing to 11 min.", "r²SCAN+U relaxation (44 atoms, 24 k-points, spin-polarised, 6 steps): 62 s on 16 vCPUs (Intel Xeon).", "r²SCAN+U single point with band energies, 2 runs (44 atoms, 80 k-points, spin-polarised): 1.8 min (bands at 90 k-points) and 5.2 min (bands at 108 k-points) on 16 vCPUs.", "Together these used 5.1 vCPU-hours."]}}